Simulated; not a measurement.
{"defect": "a dangling bond on Si, backed by two Si and one O", "passivant": "P in place of the Si", "place": "1.3 Å into the Si from interface 1, Si(001) under SiO₂", "stack": "SiO₂ on Si(001)", "series": ["one dangling bond's passivants (at H133, a dangling bond on Si, backed by two Si and one O) in a stack of SiO₂ on Si(001), by the passivant", "P in place of the Si on the dangling bonds in a stack of SiO₂ on Si(001)"], "model": "The clean cell has 258 atoms and is 12.2 × 12.2 Å in the plane. It repeats 18 Å of Si and 12 Å of amorphous SiO₂, with no vacuum. In the plane the Si has r²SCAN's lattice constant (a = 5.444 Å). The film is one small, fully bonded network of about 2.3 g/cm³, which stands in for the glass. The channel's atoms with one, two and three bonds to O number 2, 6 and 2 at interface 1, and 4, 5 and 2 at interface 2. The cell is one of 48 networks that were annealed by switching bonds under a model of springs, with six H atoms on chosen sorts of site. The learned potential PET-MAD relaxed the lowest, and r²SCAN chose among eight for a low energy, a clean gap, a small field in the channel and a usual density. The cell was aged until 47 anneals and pushes with PET-MAD proposed nothing that r²SCAN put 0.01 eV lower. r²SCAN then relaxed its atoms and its period. A real interface has many local structures, and this is only one.", "method": "Plane-wave PAW DFT in our DFT code, with waves that fade out about a cutoff of 510 eV and end at 561, the one k-point (¼, ¼, ¼) and 0.01 eV of Gaussian smearing. The meta-GGA r²SCAN and the screened hybrid HSE06 each relaxed all the atoms, at a fixed lattice. The learned potential PET-MAD, which knows no charge, relaxed 10 starts of the bare defect and 13 with the passivant, and proposed their forms. Rough neutral single points, and then the relaxed states' orbitals, suggested which charges could be stable with the Fermi level between about -1.6 and 2.7 eV on HSE06's scale below. No charge past ±4 was tried, nor past ±2 in a cell that differs from the clean one only by an O atom or an added H. r²SCAN relaxed the likeliest forms, and any that were built by rule, with the charge +1, 0 or −1 when bare and 0, −1 or −2 with the passivant. HSE06 relaxed the lowest of them, and further starts. Each charge's lowest state was then solved again with a free spin and a search for lower electronic states. A charge counts only if it stays at the defect, and its periodic images are removed by this study's own solution of Komsa and Pasquarello's model for layered dielectrics. The single points are only of the charges that HSE06 holds. So small a cell can't show a shallow level. A layer's band edges are calculated apart, in the same functional on a k-mesh, and lined up by the potential at its inner atoms. They are the bulk material's, and lack a thin layer's confinement, though a monolayer's are those of the lone sheet. A crystal's have r²SCAN's shift from spin–orbit coupling, which nothing else has, and a glass's lie in the tails of its bands. No energy has vibrations or temperature.", "known_errors": "Against 10 measured activation energies of H₂'s reaction with dangling bonds and of the H's loss, with zero-point terms, HSE06 was 0.35 eV off on average (16% of their size). That missed our marks, but beat predicting no change between like cases. The others' mean misses were: HISS 0.36 eV (17%), r²SCAN 0.39 eV (18%). At the Si and Ge of a channel, its barriers counted from H₂ in the gas were on average 0.33 eV too low (21%), and its energies to free an H atom 0.48 eV too high (18%). Some of the measured barriers count from H₂ dissolved in the oxide, which could move that first error by 0.1 eV (6%) either way. Those are all in Si, SiGe, SiC or SiO₂, and no other material's, passivant's or step's energy was checked. r²SCAN's anharmonic X–H stretches were on average 2.6% from 12 measured ones, some of them on free surfaces. That failed our check, as it did no better between like cases than predicting no change. Against 10 measured levels of dangling bonds at Si and SiC under SiO₂, HSE06 was 0.58 eV off on average (28% of the gap). That failed our check, as it did no better between like cases than predicting no change. On Si its +1/0 levels were on average 0.31 eV too low (28%), and its 0/−1 levels 0.13 eV too high (12%). On SiC those of a C adatom over a second-layer C, which may not be the measured centre, were 2.01 eV too high (62%). Against 46 measured levels of main-group defects in bulk crystals, placed in the middle of such stacks' channels, HSE06 gave a value for 43, and was 0.13 eV off on average (7% of the gap). That missed our marks, but beat predicting no change between like cases. Against 24 measured levels of transition metals placed likewise, HSE06 was 0.18 eV off on average (13% of the gap). That passed our check. Against 9 measured levels in insulators, which are less surely assigned, HSE06 gave a value for 7, and was 0.54 eV off on average (8% of the insulator's calculated gap), mostly too low. That missed our marks, but beat predicting no change between like cases. Against 36 measured valence offsets at insulators, HSE06 was 0.73 eV off on average (36% of their size), mostly too low. That missed our marks, but beat predicting no change between like cases. HSE06's isotropic hyperfine couplings were a median of 22% from 9 measured ones. That missed our marks, but beat predicting no change between like cases. This stack's HSE06 barrier for holes from Si into amorphous SiO₂, as a mean over its interfaces, is 0.74 eV (17%) under the median of 4 laboratories' measurements. This stack's HSE06 barrier for electrons from the valence edge of Si into amorphous SiO₂, as a mean over its interfaces, is 0.49 eV (12%) under the median of 2 laboratories' measurements. A 4×4 k-mesh moved r²SCAN's formation energies of seven defects by up to 0.03 eV (about 1%) in a stack on Si that is 12 Å wide, and a Si vacancy's by 0.18 eV (about 5%) in one of 11 Å. The search for forms had one round unless the method says two, and it can miss a lower one, above all in a glass. After one round, a harder search put some charge over 0.1 eV lower in r²SCAN in 18 of 70 random defects, by 0.55 eV on average (19% of those formation energies) and up to 1.3. After two, a third round did so in 8 of 50 others, by 0.47 eV on average (23% of those formation energies) and up to 1.0. A state with fewer than two unpaired electrons had our DFT code's light search for lower electronic states, and its standard one lowered none of 180 such states. In 139 defects, VASP's r²SCAN levels on the same structures differed by 0.02 eV on average (0.8% of the first layer's HSE06 gap). In 73 cases drawn at random, a wider search from another seed found a passivated form over 0.1 eV lower in r²SCAN for 21, by up to 3.44 eV (74% of its binding energy). In 69 cases, VASP's r²SCAN binding energy on the same structures differed by 0.03 eV on average (0.5%).", "notes": ["Bare: At a level outside the gap of Si, one of the two charges would in time give its carrier to those bands. It stays at the defect here, since this thin cell's gap is wider or its own atoms hold it.", "With the passivant: Other charges were tried only in r²SCAN, which gave none that HSE06 took up. This cell can't show a shallow level."], "conventions": "Edges, levels and orbitals count from each functional's own valence edge of Si, where that layer comes nearest to the bare defect. A built-in field makes that edge vary with depth, which moves any energy that changes the charge. A binding energy is what it takes to remove the passivant, and a reaction energy is negative where passivation gives energy off. A solid element has its r²SCAN structure, a dense k-mesh, and no spin unless it's Cr, Mn, Fe, Co or Ni. An energy at an edge or at mid-gap has the Fermi level there in Si, and each defect in its lowest held charge. Atoms keep their numbers in the clean stack, added ones follow those, and z runs across the layers. Each near atom is at its periodic image nearest the defect, so a bond may cross the cell's edge. An IAO charge is an atom's charge in our DFT code's intrinsic atomic orbitals.", "band_edges_eV": {"HSE06": {"Si": {"valence": 0.0, "conduction": 1.13}, "amorphous SiO₂": {"valence": -3.6, "conduction": 3.87}}, "HISS": {"Si": {"valence": 0.0, "conduction": 1.41}, "amorphous SiO₂": {"valence": -4.1, "conduction": 4.44}}, "TASK": {"Si": {"valence": 0.0, "conduction": 1.0}, "amorphous SiO₂": {"valence": -3.4, "conduction": 5.1}}, "r²SCAN": {"Si": {"valence": 0.0, "conduction": 0.76}, "amorphous SiO₂": {"valence": -3.01, "conduction": 3.35}}, "G₀W₀ from HSE06, in the bulk crystal, on HSE06's scale, with no like correction to the defect's levels": {"known_error": "G₀W₀'s edges aren't shown to be better than the hybrids'. It has no vertex terms or vibrations, its gap of Si is 1.41 eV, or 26% over the 1.12 measured at room temperature, and a start from r²SCAN made seven crystals' gaps 6 to 15% narrower.", "Si": {"valence": -0.55, "conduction": 0.86}}}, "reaction_energy_at_mid-gap_eV": {"exchanging atoms with black P and Si": {"HSE06": -0.47, "HISS": -0.45, "r²SCAN": -0.38}}, "effect on the gap of Si": {"bare, it has a deep level in the gap; with the passivant, it is neutral across the gap": ["HSE06", "HISS", "r²SCAN"]}, "lowest_held_charges_as_the_Fermi_level_rises_through_that_gap": {"bare": {"HSE06": ["+1", "0"], "HISS": ["+1", "0"], "TASK": ["0", "−1"], "r²SCAN": ["+1", "0"]}, "passivated": {"HSE06": ["0"], "HISS": ["0"], "r²SCAN": ["0"]}}, "charge_transition_levels_eV": {"bare": {"+1/0": {"HSE06": 0.28, "HISS": 0.4, "TASK": -0.13, "r²SCAN": 0.0}, "0/−1": {"HSE06": 1.22, "HISS": 1.57, "TASK": 1.0, "r²SCAN": 0.97}}, "passivated": "No deep level was found."}, "agreement_of_the_functionals": {"all_give_the_reaction_with_the_elements_one_sign": true, "all_give_one_effect_on_the_gap": true}, "bare_at_mid-gap_in_HSE06": [{"charge": "0", "net_spin_moment_mu_B": 1, "atoms": [{"atom": "Si128", "bonds_angstrom": {"O181": 1.639, "Si112": 2.326, "Si117": 2.331}, "bond_angles_degrees": [103.8, 104.8, 113.2], "iao_charge": 0.54, "iao_charge_in_the_clean_stack": 0.69}], "largest_move_of_a_host_atom_angstrom": {"within 5 Å": 0.03, "beyond": 0.01}, "hirshfeld_spins": {"Si128": 0.58}, "hyperfine_couplings_MHz": [{"atom": "Si128", "isotope": "Si-29", "isotropic": -437.6, "principal_values": [-567.9, -373.8, -371.0]}, {"atom": "Si117", "isotope": "Si-29", "isotropic": -36.2, "principal_values": [-52.8, -28.7, -27.1]}, {"atom": "Si112", "isotope": "Si-29", "isotropic": -34.3, "principal_values": [-48.3, -28.5, -26.3]}, {"atom": "O181", "isotope": "O-17", "isotropic": -28.8, "principal_values": [-44.1, -21.5, -20.7]}], "localised_orbitals": [{"eV": -0.09, "spin": "up", "filling": 1.0, "share_on_the_near_atoms": 0.69, "largest_shares": {"Si128": 0.36, "Si117": 0.08, "Si112": 0.07}}], "included_correction_for_periodic_images_eV": 0.0}], "passivated_in_HSE06": [{"charge": "0", "net_spin_moment_mu_B": 0, "atoms": [{"atom": "P259", "bonds_angstrom": {"O181": 1.636, "Si112": 2.288, "Si117": 2.294}, "bond_angles_degrees": [99.7, 100.4, 106.0], "iao_charge": 0.36}], "new_bonds_angstrom": {"Si112–P259": 2.29, "Si117–P259": 2.29, "O181–P259": 1.64}, "largest_move_of_a_host_atom_angstrom": {"within 5 Å": 0.11, "beyond": 0.07}, "included_correction_for_periodic_images_eV": 0.0, "near_atoms_angstrom": {"P259": [0.0, 0.0, 0.0], "O181": [0.45, -1.52, 0.41], "Si112": [1.73, 0.56, -1.38], "Si117": [-1.78, -0.45, -1.37], "Si130": [0.99, -3.02, 0.04], "Si123": [3.64, 0.74, -0.01], "O256": [3.14, 1.43, 1.38], "Si107": [-1.26, -2.33, -2.71], "Si127": [-3.76, -0.59, -0.05], "Si110": [1.22, 2.53, -2.57], "Si108": [-2.41, 1.4, -2.62], "Si101": [2.41, -1.21, -2.74], "O239": [-3.36, -1.36, 1.35], "O197": [1.07, -3.64, 1.54], "O216": [-1.04, 3.79, 1.63], "O182": [4.23, -0.7, 0.51], "Si120": [-0.54, -4.12, -1.39]}}], "charges_tried_and_not_held_with_the_passivant": {"r²SCAN": {"−1": "an electron lay in the stack's own empty states, wholly or in part", "−2": "an electron lay in the stack's own empty states, wholly or in part"}}, "run_times": ["r²SCAN relaxation in our DFT code, 9 runs (257 to 258 atoms): 66 to 332 s each on 16 vCPUs (AMD EPYC, Intel Xeon).", "search of the defect's forms with the learned potential PET-MAD, 2 runs (257 atoms): 154 to 169 s each on 16 vCPUs (AMD EPYC, Intel Xeon).", "r²SCAN single point with a search for lower states in our DFT code, 5 runs (257 to 258 atoms): 107 to 220 s each on 16 vCPUs (AMD EPYC, Intel Xeon).", "r²SCAN rough single points on the proposed forms in our DFT code, 2 runs (257 atoms): 48 to 77 s each on 16 vCPUs (AMD EPYC, Intel Xeon).", "HSE06 relaxation in our DFT code (258 atoms): 20 s on one H100.", "HSE06 single point with a search for lower states in our DFT code, 4 runs (257 to 258 atoms): 31 to 43 s each on one H200.", "HSE06 relaxation in our DFT code, 4 runs (257 atoms): 221 to 803 s each on 16 vCPUs (AMD EPYC, Intel Xeon).", "HISS single point with a search for lower states in our DFT code, 4 runs (257 to 258 atoms): 52 to 60 s each on one H200.", "TASK single point with a search for lower states in our DFT code, 4 runs (257 to 258 atoms): 103 to 207 s each on 16 vCPUs (AMD EPYC).", "HSE06 single point with a search for lower states in our DFT code (257 atoms): 743 s on 32 vCPUs (AMD EPYC).", "HISS single point with a search for lower states in our DFT code (257 atoms): 867 s on 32 vCPUs (AMD EPYC)."]}